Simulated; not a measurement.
{"title": "A matched pair for the selective deposition of Ru: RuO₄, with IMe as the inhibitor, on Cu(111) and on SiOCH", "precursor": "RuO₄ [ruthenium tetroxide]", "inhibitor": "IMe [1,3-dimethylimidazol-2-ylidene]", "co-reactant": "H₂ [hydrogen]", "series": ["Selective deposition: RuO₄ [ruthenium tetroxide], after each inhibitor, on two surfaces. The first is bare Cu(111), and the second is methylated amorphous SiO₂ (a model of SiOCH), with 2.8 Si–CH₃ and 1.4 OH per nm²"], "method": "Plane-wave PAW DFT, on periodic slabs. Learned potentials quenched any glass and proposed the poses and paths, and r²SCAN+rVV10 refined the lowest, so it gives the structures, bond lengths and charges. The other functionals' energies are single points on those structures, with hybrids only where the slab has a gap. A lower pose or path may exist, and only a few sorts of first reaction were searched. On a layer those were up to three sorts at what is left of the surface, and one attack on the inhibitor.", "known_errors": "Such calculations failed our test of whether they predict a measured selectivity. A kinetic rule, which we fixed beforehand, turned their energies into a call of growth on one surface, on the other, or with no selectivity. It was right for 22 of 50 published cases (44%), where always saying “no selectivity” is right for 25. Of the 25 selective cases it got 6 and had 3 backwards, and it called 9 of the other 25 selective. Where all the functionals agreed it was right for 19 of 38. On 24 further cases it got 11, as does that same guess. This tests the slabs, the energies and that rule together, and says nothing of any one energy's accuracy. The simpler comparisons of rates that are given here weren't tested themselves, and neither they nor the methods' agreement should be read as a forecast of whether or where a film grows. Each surface is one small, ideal patch, which is taken to stay as it is. A rate is that of the most reactive site that was found, however scarce, so a face with few such sites can seem as reactive as one with many. Steps, grain boundaries, dirt, later reactions, the precursor's decomposition in the gas and the growth of nuclei are left out, so a ratio of first steps' rates isn't a film's selectivity. This method's transition states missed our check against measurements: r²SCAN+rVV10 put 18 of 19, mostly of small molecules on silicon and metals, lower against the gas than experiments do, and was off by 0.38 eV on average (76% of their mean size, or 3.7 decades in a rate at 250 °C), and rev-vdW-DF2 by 0.30 eV (59%). A second check judged r²SCAN+rVV10's mean errors by pass marks that we fixed beforehand. Its measurements are mostly of small molecules, and its desorptions mostly of weakly bound ones, near 200 K. The 55 free-energy barriers to desorption from metals were 22% off, mostly too high, which passes, but is no better than guessing one value for all (rev-vdW-DF2 was 30% off, mostly too low, and misses). Without Au and Ag r²SCAN+rVV10's error is 32%, which would miss. The 31 on bare oxides and graphite were 18% off, which passes (rev-vdW-DF2 was 29% off, and misses). The 20 prefactors of desorption were 1.5 decades off, mostly too high, which only just passes, but is no better than guessing one value for all. The 16 free-energy barriers to a first reaction on metals were 26% off, mostly too low, which misses (rev-vdW-DF2 was 26% off, mostly too low, and misses). The 14 free-energy barriers to a layer's decomposition on metals were 51% off, mostly too high, which misses, and is no better than guessing one value for all (rev-vdW-DF2 was 50% off, and misses). The worst was four times too high, in a perfect layer that left its fragments no free site, and 3 more layers gave no value. The 10 chances that a precursor reacts at a collision were 4.2 decades off, too high in 8, which misses, and is no better than guessing one value for all (rev-vdW-DF2 was 4.0 decades off, too high in 8, and misses). About half of those references are our estimates from the dose that saturates a face, whereas the calculation is for its best site. The 12 chances that H₂ or CH₄ reacts at a collision with a metal were 1.6 decades off, too high in 12, which passes (rev-vdW-DF2 was 1.0 decades off, too high in 10, and passes). The 43 full layers' densities were 27% off, which misses. On metals the outcome was right for 42 of 43 molecules that react on heating, and 18 of 27 that leave whole, which misses. Another 5 of its slowest cases hadn't ended. No rate was checked for a precursor of Mo, Ru or Hf, on a native oxide, or for any precursor on a layer. The SiOCH slab may not be in its lowest form. ", "definitions": "Energies are electronic ones, in eV, with no zero-point term. A binding energy, a top and a reaction energy count from the surface and the molecule apart, and are negative where they lie lower. A reaction's top is its highest saddle, or what stands in for one, and its products may lie higher still. Its barrier is that top above the whole molecule's bound state, as it's given. No barrier was searched between that state and the gas or a path's start, so the desorption barrier is taken as the binding's size. A reaction's values are those of the site where its path was followed, and its product may lie lower at another. A table of the fastest reaction's rates takes each method's own fastest at each temperature. But on a layer each reaction's way in from the gas was followed too, and gives the top where it's the harder step. A layer's loss counts from the intact layer, with any co-reactant apart. It's that of one of the better-held molecules, so a weaker one may go sooner, and the last ones later. A method that has no value for it is given r²SCAN+rVV10's in the fates. Those and the uptakes are a freshly dosed layer's, before any co-reactant. A star marks what is bound to the surface, and ·H a molecule or ligand that has taken up a hydrogen.", "rates": {"about": "Rates are by transition-state theory, from each named method's energies on r²SCAN+rVV10's structures, with a value for each temperature. The spread is the range of the methods' logarithms. rev-vdW-DF2 and optB88-vdW are close kin, so their agreement shows little. Gases are ideal, with their translation, rigid rotation, symmetry number and spin. Calculated vibrations are r²SCAN+rVV10's harmonic ones, of the whole molecule and of the surface's light atoms that it engages. A small imaginary one counts as real, and any under 50 cm⁻¹ is raised to that. Vibrations from the clean face are r²SCAN+rVV10's harmonic ones for the same sort of state without the inhibitor, so they leave out any entropy that crowding takes. Estimated vibrations come from a rule of ours, which turns a gas's rigid motions into soft vibrations and is fitted to calculated ones, so their prefactors are only typical ones. On 919 calculated states, most of them outside that fit, it misses the free energy's thermal part by 12% on average (about 13-fold in a rate at 280 °C), and by far more with bulky ligands, so it's shifted to match a like calculated state where there is one. Every site is taken to cover 0.2 nm², to match the calculated one, to ignore its neighbours and to trap each molecule that strikes it while it's empty. Desorption follows from that by detailed balance. “At once” marks a constant over kT/h, about 10¹³ s⁻¹, where this theory fails and no spread is given. A reaction's rate is how fast an unreacted site is converted for good, if that were its only reaction. A product can fall back until its by-product leaves, or until a further step uses it up, which is assumed to take a second. Only the time that a site spends unreacted is counted, so a rate can exceed that step's. A layer's group that leaves as a molecule counts as lost only once it's in the gas. An H atom that splits off an arriving molecule on a metal is assumed not to return. The rate includes the wait for a molecule, so it can't exceed the collisions, and methods that all reach that limit may still differ on the barrier. Tunnelling, other conformers and a weakly bound molecule's free gliding are left out, so the spread isn't the whole error. These are single steps on an ideal face, and not rates of growth.", "celsius": [150, 250, 350], "pressures_Pa": {"precursor": 10, "inhibitor": 100, "co-reactant": 100}}, "surfaces": {"Cu(111)": {"is": "bare Cu(111)", "work_function_eV": {"r²SCAN+rVV10": 4.93}}, "SiOCH": {"is": "methylated amorphous SiO₂ (a model of SiOCH), with 2.8 Si–CH₃ and 1.4 OH per nm²", "note": "This is one patch of 1.5 nm² of one glass, whose sites differ from each other and from other patches'. It has strained small rings, and hollows about 5 Å deep. Its methyls are all on top, where a real low-k film also has them inside, and often pores.", "slab's_band_edges_from_the_vacuum_eV": {"r²SCAN+rVV10": {"highest_filled": -7.73, "lowest_empty": -1.43}, "HSE06-D3(BJ)": {"highest_filled": -8.57, "lowest_empty": -1.24}}}}, "precursor_on_the_clean_surfaces": {"Cu(111)": {"cell": "0.88 nm², 64 atoms before the gas, 4×4 k-points and 540 eV", "whole_molecule": {"held_by": "9 bonds between its O and the face's Cu and 1 bond between its Ru and the face's Cu", "shortest_distances_Å": {"its O to the face's Cu": 1.97, "its Ru to the face's Cu": 2.66}, "its_most_stretched_bond": "Ru–O, by 14%", "bader_charge_of_the_bound_molecule_e": -1.94, "binding_energy_eV": {"r²SCAN+rVV10": -3.62, "rev-vdW-DF2": -2.58, "optB88-vdW": -2.7, "spread": "1.04 eV (29%)"}, "vibrations": "calculated", "desorption": {"log10_prefactor_per_second_at_250_C": 16.9, "log10_rate_constant_per_second": {"r²SCAN+rVV10": [-25.5, -17.4, -11.9], "rev-vdW-DF2": [-13.1, -7.3, -3.5], "optB88-vdW": [-14.5, -8.4, -4.4], "spread": [12.4, 10.1, 8.4]}}}, "fastest_reaction_by_r²SCAN+rVV10_at_250_C": {"equation": "RuO₄ → RuO₃* + O*", "doubts": ["Some of these results are doubtful; see the notes after them."], "sort": "scission of its Ru–O bond", "lengths_at_its_top_Å": {"Ru–O, parting": 2.71}, "bader_charge_of_the_gas's_atoms_at_its_end_e": -2.28, "barrier_eV": {"r²SCAN+rVV10": 0.81, "rev-vdW-DF2": 0.79, "optB88-vdW": 0.8, "spread": "0.02 eV (2%)"}, "top_eV": {"r²SCAN+rVV10": -2.81, "rev-vdW-DF2": -1.79, "optB88-vdW": -1.9, "spread": "1.02 eV (36%)"}, "reaction_energy_eV": {"r²SCAN+rVV10": -3.31, "rev-vdW-DF2": -2.19, "optB88-vdW": -2.28, "spread": "1.12 eV (34%)"}, "vibrations": "calculated", "log10_prefactor_per_second_at_250_C": 13.0, "notes_on_the_results": {"doubts": ["By r²SCAN+rVV10 at 250 °C its product mostly falls back, so its rate rests on the assumed further step, and would be higher if that is quicker, as when its parts move apart on the metal or one of them desorbs.", "One of its bonds parts where no saddle was located, so its saddle is that of another stage.", "Its reaction energy is that of a lower form of the product, to which no way was calculated."]}}, "log10_rate_of_the_fastest_reaction_per_site_per_second": {"r²SCAN+rVV10": [-3.0, -2.3, -1.9], "rev-vdW-DF2": [-3.9, -3.1, -2.5], "optB88-vdW": [-4.2, -3.3, -2.7], "spread": [1.2, 1.0, 0.8]}}, "SiOCH": {"cell": "1.45 nm², 109 atoms before the gas, 1×1 k-points and 540 eV", "doubts": ["Some of these results are doubtful; see the notes after them."], "whole_molecule": {"held_by": "1 hydrogen bond between its O and the face's H", "shortest_distances_Å": {"its O to the face's H": 2.04}, "bader_charge_of_the_bound_molecule_e": -0.03, "binding_energy_eV": {"r²SCAN+rVV10": -0.6, "rev-vdW-DF2": -0.48, "optB88-vdW": -0.69, "HSE06-D3(BJ)": -0.7, "ωB97M-V": -0.58, "spread": "0.22 eV (37%)"}, "vibrations": "calculated", "desorption": {"log10_prefactor_per_second_at_250_C": 15.4, "log10_rate_constant_per_second": {"r²SCAN+rVV10": [9.5, 10.7, 11.4], "rev-vdW-DF2": [11.0, 11.9, 12.5], "optB88-vdW": [8.5, 9.8, 10.7], "HSE06-D3(BJ)": [8.4, 9.8, 10.6], "ωB97M-V": [9.8, 10.9, 11.6], "spread": [2.6, 2.1, 1.9]}}}, "fastest_reaction_by_r²SCAN+rVV10_at_250_C": {"equation": "C–H* + RuO₄ → C–(RuO₄·H)*", "doubts": ["Some of these results are doubtful; see the notes after them."], "sort": "addition of the face's C–H to two of its oxo ligands", "lengths_at_its_top_Å": {"C–H, parting": 1.49, "H–O, forming": 1.12, "O–C, forming": 2.27}, "bader_charge_of_the_gas's_atoms_at_its_end_e": -1.21, "barrier_eV": {"r²SCAN+rVV10": 1.39, "rev-vdW-DF2": 1.3, "optB88-vdW": 1.37, "HSE06-D3(BJ)": 1.3, "ωB97M-V": 1.37, "spread": "0.09 eV (6%)"}, "top_eV": {"r²SCAN+rVV10": 0.78, "rev-vdW-DF2": 0.83, "optB88-vdW": 0.68, "HSE06-D3(BJ)": 0.6, "ωB97M-V": 0.79, "spread": "0.23 eV (29%)"}, "reaction_energy_eV": {"r²SCAN+rVV10": -1.36, "rev-vdW-DF2": -1.07, "optB88-vdW": -1.23, "HSE06-D3(BJ)": -2.16, "ωB97M-V": -2.54, "spread": "1.47 eV (108%)"}, "vibrations": "calculated", "log10_prefactor_per_second_at_250_C": 11.5, "notes_on_the_results": {"doubts": ["Its reaction energy is that of a lower form of the product, to which no way was calculated."]}}, "log10_rate_of_the_fastest_reaction_per_site_per_second": {"r²SCAN+rVV10": [-8.9, -7.2, -6.0], "rev-vdW-DF2": [-9.5, -7.7, -6.4], "optB88-vdW": [-7.7, -6.3, -5.2], "HSE06-D3(BJ)": [-6.7, -5.4, -4.5], "ωB97M-V": [-9.0, -7.3, -6.1], "spread": [2.8, 2.3, 1.9]}, "other_reactions": [{"equation": "O–H* + RuO₄ → O–RuO₃(OH)*", "r²SCAN+rVV10": {"top_eV": 0.74, "reaction_energy_eV": 0.54}, "notes_on_the_results": {"doubts": ["At 250 °C its product mostly falls back."]}}], "notes_on_the_results": {"doubts": ["The search for poses also met a reacted state at about -1.7 eV in r²SCAN+rVV10, below the bound molecule and every product on the surface that is given. No path to it is given, so the molecule may be held more firmly than these values and rates suggest."]}}}, "inhibitor_on_the_clean_surfaces": {"Cu(111)": {"cell": "0.88 nm², 64 atoms before the gas, 4×4 k-points and 510 eV", "whole_molecule": {"held_by": "1 bond between its C and the face's Cu", "shortest_distances_Å": {"its C to the face's Cu": 1.98}, "bader_charge_of_the_bound_molecule_e": 0.11, "binding_energy_eV": {"r²SCAN+rVV10": -1.77, "rev-vdW-DF2": -1.48, "optB88-vdW": -1.54, "spread": "0.29 eV (16%)"}, "vibrations": "calculated", "desorption": {"log10_prefactor_per_second_at_250_C": 17.2, "log10_rate_constant_per_second": {"r²SCAN+rVV10": [-2.7, 1.2, 3.7], "rev-vdW-DF2": [0.8, 3.9, 6.1], "optB88-vdW": [0.0, 3.3, 5.5], "spread": [3.5, 2.7, 2.4]}}}, "fastest_reaction_by_r²SCAN+rVV10_at_250_C": {"equation": "IMe → C₅H₇N₂* + H*, by C–H scission", "doubts": ["Some of these results are doubtful; see the notes after them."], "sort": "scission of one of its C–H bonds", "lengths_at_its_top_Å": {"C–H, parting": 1.64}, "bader_charge_of_the_gas's_atoms_at_its_end_e": -0.54, "barrier_eV": {"r²SCAN+rVV10": 1.09, "rev-vdW-DF2": 1.17, "optB88-vdW": 1.27, "spread": "0.18 eV (17%)"}, "top_eV": {"r²SCAN+rVV10": -0.68, "rev-vdW-DF2": -0.31, "optB88-vdW": -0.27, "spread": "0.41 eV (60%)"}, "vibrations": "calculated", "log10_prefactor_per_second_at_250_C": 12.3, "notes_on_the_results": {"doubts": ["By r²SCAN+rVV10 at 250 °C its H could return within a second, so its rate holds only if that H is carried off."]}}, "log10_rate_of_the_fastest_reaction_per_site_per_second": {"r²SCAN+rVV10": [1.2, 3.3, 4.7], "rev-vdW-DF2": [0.3, 2.6, 3.4], "optB88-vdW": [-0.9, 1.6, 2.9], "spread": [2.1, 1.7, 1.8]}}, "SiOCH": {"cell": "1.45 nm², 109 atoms before the gas, 1×1 k-points and 540 eV", "whole_molecule": {"held_by": "1 hydrogen bond between its C and the face's H", "shortest_distances_Å": {"its C to the face's H": 1.59}, "bader_charge_of_the_bound_molecule_e": 0.16, "binding_energy_eV": {"r²SCAN+rVV10": -1.26, "rev-vdW-DF2": -1.23, "optB88-vdW": -1.44, "HSE06-D3(BJ)": -1.31, "ωB97M-V": -1.19, "spread": "0.25 eV (20%)"}, "vibrations": "calculated", "desorption": {"log10_prefactor_per_second_at_250_C": 17.2, "log10_rate_constant_per_second": {"r²SCAN+rVV10": [3.9, 6.4, 8.1], "rev-vdW-DF2": [4.1, 6.6, 8.3], "optB88-vdW": [1.7, 4.7, 6.7], "HSE06-D3(BJ)": [3.2, 5.9, 7.7], "ωB97M-V": [4.6, 7.1, 8.7], "spread": [2.9, 2.4, 2.0]}}}, "fastest_reaction_by_r²SCAN+rVV10_at_250_C": {"equation": "O–H* + IMe → O* and (IMe·H)*", "doubts": ["Some of these results are doubtful; see the notes after them."], "sort": "protonation of its carbene by the face's O–H", "lengths_at_its_top_Å": {"O–H, parting": 1.14, "H–C, forming": 1.45}, "bader_charge_of_the_gas's_atoms_at_its_end_e": 0.53, "barrier_eV": {"r²SCAN+rVV10": 0.0, "rev-vdW-DF2": -0.01, "optB88-vdW": -0.01, "HSE06-D3(BJ)": 0.01, "ωB97M-V": 0.04, "spread": "0.05 eV"}, "top_eV": {"r²SCAN+rVV10": -1.25, "rev-vdW-DF2": -1.25, "optB88-vdW": -1.44, "HSE06-D3(BJ)": -1.3, "ωB97M-V": -1.15, "spread": "0.29 eV (23%)"}, "vibrations": "calculated", "notes_on_the_results": {"doubts": ["By r²SCAN+rVV10 at 250 °C its product mostly falls back, so its rate rests on the assumed further step, and would be higher if that is quicker."]}}, "log10_rate_of_the_fastest_reaction_per_site_per_second": {"r²SCAN+rVV10": [0.8, -0.5, -2.5], "rev-vdW-DF2": [1.4, -0.2, -2.2], "optB88-vdW": [1.7, 1.2, -0.4], "HSE06-D3(BJ)": [0.7, -0.2, -2.1], "ωB97M-V": [0.9, -1.1, -2.9], "spread": [1.0, 2.3, 2.5]}}}, "inhibitor_layers": {"Cu(111)": {"form": "a layer of C₅H₇N₂ from IMe, held by C–Cu bonds (IMe → C₅H₇N₂* + ½ H₂)", "molecules_in_the_cell": 5, "molecules_per_nm2": 3.4, "height_Å": 5.3, "bonds_to_the_face": {"C–Cu": {"for_each_molecule": 2.0, "mean_Å": 1.99}}, "share_of_the_face_hidden_from_above": 0.92, "widest_opening_from_above_Å": 1.2, "widest_opening_with_one_missing_Å": 2.2, "energy_of_adding_the_first_eV": {"r²SCAN+rVV10": -1.26, "rev-vdW-DF2": -0.97, "optB88-vdW": -1.02, "spread": "0.29 eV (23%)"}, "loss_by_H₂": {"equation": "C₅H₇N₂* + H₂ → IMe + H*", "doubts": ["Some of these results are doubtful; see the notes after them."], "top_eV": {"r²SCAN+rVV10": 0.7, "rev-vdW-DF2": 0.89, "optB88-vdW": 1.0, "spread": "0.30 eV (43%)"}, "reaction_energy_with_the_by_product_in_the_gas_eV": {"r²SCAN+rVV10": 0.51, "rev-vdW-DF2": 0.37, "optB88-vdW": 0.55, "spread": "0.18 eV (35%)"}, "the_same_with_the_product_settled_to_a_lower_form_which_the_rates_do_not_use_eV": {"r²SCAN+rVV10": 0.39, "rev-vdW-DF2": 0.25, "optB88-vdW": 0.42, "spread": "0.17 eV (44%)"}, "vibrations": "calculated", "log10_rate_per_molecule_per_second": {"r²SCAN+rVV10": [-3.9, -2.4, -1.3], "rev-vdW-DF2": [-6.1, -4.1, -2.8], "optB88-vdW": [-7.4, -5.2, -3.7], "spread": [3.5, 2.8, 2.4]}, "notes_on_the_results": {"doubts": ["A stretch of its way has no located saddle, and a higher one may lie there.", "The layer is crowded, in that its weakest molecule gains 0.6 eV less than a lone one in r²SCAN+rVV10. Any one molecule's loss can relieve that, so a fast loss may only thin the layer."]}}}, "SiOCH": {"form": "a layer of C₅H₉N₂ from IMe, in place of some of the face's H (IMe + H* → C₅H₉N₂*)", "doubts": ["Some of these results are doubtful; see the notes after them."], "molecules_in_the_cell": 1, "molecules_per_nm2": 0.7, "height_Å": 1.5, "share_of_the_face_hidden_from_above": 0.21, "widest_opening_from_above_Å": 9.3, "face's_protons_left_in_the_cell": {"O–H": 1}, "energy_of_adding_the_first_eV": {"r²SCAN+rVV10": -1.6, "rev-vdW-DF2": -1.65, "optB88-vdW": -1.96, "HSE06-D3(BJ)": -1.59, "ωB97M-V": -1.65, "spread": "0.37 eV (23%)"}, "notes_on_the_results": {"doubts": ["By r²SCAN+rVV10 this form wouldn't be taken up in 100 s at 100 Pa and then stay for a second, between 100 and 300 °C, so the layer may not form.", "The layer that we call full hides 21% of the face, not counting the face's own groups, and has an opening 9.3 Å wide. One more molecule can be added, and only our criterion on its energy stops the layer there."]}}}, "precursor_on_a_full_layer": {"Cu(111)": {"cell": "1.48 nm², with 178 atoms in the slab and its layer, 2×2 k-points and a cutoff of 540 eV", "doubts": ["Some of these results are doubtful; see the notes after them."], "not_searched": ["No further reaction was searched, since in the learned potential the precursor reacts freely with the face itself."], "whole_molecule": {"held_by": "bonding of its O to the face's Cu and bonding of its Ru to the face's Cu", "shortest_distances_Å": {"its O to the face's Cu": 1.95}, "height_of_its_Ru_above_the_undisturbed_layer's_highest_heavy_atom_Å": -1.9, "bader_charge_of_the_bound_molecule_e": -2.22, "binding_energy_eV": {"r²SCAN+rVV10": -3.42, "rev-vdW-DF2": -2.38, "optB88-vdW": -2.62, "spread": "1.04 eV (30%)"}, "vibrations": "estimated", "desorption": {"log10_prefactor_per_second_at_250_C": 17.0, "log10_rate_constant_per_second": {"r²SCAN+rVV10": [-23.6, -15.8, -10.5], "rev-vdW-DF2": [-11.2, -5.8, -2.1], "optB88-vdW": [-14.1, -8.1, -4.1], "spread": [12.4, 10.0, 8.4]}}}, "fastest_reaction_by_r²SCAN+rVV10_at_250_C": {"equation": "RuO₄ → RuO₃* + O*", "doubts": ["Some of these results are doubtful; see the notes after them."], "sort": "scission of its Ru–O bond", "lengths_at_its_top_Å": {"Ru–O, parting": 2.06}, "barrier_eV": {"r²SCAN+rVV10": 0.87, "rev-vdW-DF2": 0.86, "optB88-vdW": 0.92, "spread": "0.06 eV (7%)"}, "top_eV": {"r²SCAN+rVV10": -2.55, "rev-vdW-DF2": -1.52, "optB88-vdW": -1.7, "spread": "1.03 eV (40%)"}, "reaction_energy_eV": {"r²SCAN+rVV10": -3.23, "rev-vdW-DF2": -2.06, "optB88-vdW": -2.25, "spread": "1.17 eV (36%)"}, "vibrations": "from the clean face and estimated", "log10_prefactor_per_second_at_250_C": 13.2, "notes_on_the_results": {"doubts": ["By r²SCAN+rVV10 at 250 °C its product mostly falls back, so its rate rests on the assumed further step, and would be higher if that is quicker.", "The search moved inhibitors by up to 3.2 Å across the face, and the energies include that. No barrier to those moves was calculated, so the layer may block more than this shows."]}}, "log10_rate_of_the_fastest_reaction_per_site_per_second": {"r²SCAN+rVV10": [-2.1, -1.6, -1.2], "rev-vdW-DF2": [-3.7, -2.8, -2.3], "optB88-vdW": [-4.2, -3.3, -2.6], "spread": [2.1, 1.7, 1.4]}, "notes_on_the_results": {"doubts": ["The search moved inhibitors by up to 2.8 Å across the face, and the energies include that. No barrier to those moves was calculated, so the layer may block more than this shows."]}}, "SiOCH": {"note": "These take the layer as given, though r²SCAN+rVV10 doesn't show it to stay at 150 or 250 or 350 °C.", "cell": "1.45 nm², with 124 atoms in the slab and its layer, 1×1 k-points and a cutoff of 540 eV", "not_searched": ["The clean face's reaction O–H* + RuO₄ → O–RuO₃(OH)* wasn't searched here."], "whole_molecule": {"held_by": "no bond or hydrogen bond, going by distances", "shortest_distances_Å": {"its Ru to the face's O": 3.2}, "height_of_its_Ru_above_the_undisturbed_layer's_highest_heavy_atom_Å": 0.6, "bader_charge_of_the_bound_molecule_e": -0.06, "binding_energy_eV": {"r²SCAN+rVV10": -0.49, "rev-vdW-DF2": -0.35, "optB88-vdW": -0.53, "HSE06-D3(BJ)": -0.48, "spread": "0.18 eV (37%)"}, "vibrations": "estimated", "desorption": {"log10_prefactor_per_second_at_250_C": 15.4, "log10_rate_constant_per_second": {"r²SCAN+rVV10": [10.9, 11.8, 12.3], "rev-vdW-DF2": [12.6, "at once", "at once"], "optB88-vdW": [10.5, 11.4, 12.0], "HSE06-D3(BJ)": [11.0, 11.9, 12.4], "spread": [2.1, null, null]}}}, "fastest_reaction_by_r²SCAN+rVV10_at_250_C": {"equation": "[C₅H₉N₂]* + RuO₄ → [C₅H₉N₂]O₂RuO₂*, where the inhibitor's group is in square brackets", "doubts": ["Some of these results are doubtful; see the notes after them."], "sort": "an attack across one of the inhibitor's π bonds", "lengths_at_its_top_Å": {"C–O, forming": 1.98}, "barrier_eV": {"r²SCAN+rVV10": 0.71, "rev-vdW-DF2": 0.62, "optB88-vdW": 0.69, "HSE06-D3(BJ)": 0.64, "spread": "0.09 eV (13%)"}, "top_eV": {"r²SCAN+rVV10": 0.22, "rev-vdW-DF2": 0.27, "optB88-vdW": 0.16, "HSE06-D3(BJ)": 0.16, "spread": "0.11 eV (50%)"}, "reaction_energy_eV": {"r²SCAN+rVV10": -1.15, "rev-vdW-DF2": -0.78, "optB88-vdW": -0.8, "HSE06-D3(BJ)": -1.85, "spread": "1.07 eV (93%)"}, "vibrations": "calculated and estimated", "log10_prefactor_per_second_at_250_C": 11.9, "notes_on_the_results": {"doubts": ["By r²SCAN+rVV10 at 250 °C its product mostly falls back, so its rate rests on the assumed further step, and would be higher if that is quicker.", "Its saddle wasn't followed down to the reactants and the products.", "Its product has a RuC₅H₉N₂O₄ with no bond to the face or the layer. Whether that would stay wasn't calculated."]}}, "log10_rate_of_the_fastest_reaction_per_site_per_second": {"r²SCAN+rVV10": [-3.0, -3.0, -4.5], "rev-vdW-DF2": [-5.0, -6.5, -7.5], "optB88-vdW": [-4.8, -6.3, -7.3], "HSE06-D3(BJ)": [-2.3, -1.8, -1.4], "spread": [2.7, 4.7, 6.1]}, "other_reactions": [{"equation": "C–H* + RuO₄ → C–(RuO₄·H)*", "doubts": ["Some of these results are doubtful; see the notes after them."], "r²SCAN+rVV10": {"top_eV": 0.72, "reaction_energy_eV": -0.95}, "notes_on_the_results": {"doubts": ["Its saddle wasn't followed down to the reactants and the products."]}}]}}, "precursor_on_a_layer_with_one_molecule_missing": {"Cu(111)": {"cell": "1.48 nm², with 164 atoms in the slab and its layer, 2×2 k-points and a cutoff of 540 eV", "doubts": ["Some of these results are doubtful; see the notes after them."], "not_searched": ["No further reaction was searched, since in the learned potential the precursor reacts freely with the face itself."], "whole_molecule": {"held_by": "bonding of its O to the face's Cu and bonding of its Ru to the face's Cu", "shortest_distances_Å": {"its O to the face's Cu": 1.98}, "height_of_its_Ru_above_the_undisturbed_layer's_highest_heavy_atom_Å": -1.9, "bader_charge_of_the_bound_molecule_e": -2.25, "binding_energy_eV": {"r²SCAN+rVV10": -4.15, "rev-vdW-DF2": -2.98, "optB88-vdW": -3.14, "spread": "1.17 eV (28%)"}, "vibrations": "estimated", "desorption": {"log10_prefactor_per_second_at_250_C": 17.0, "log10_rate_constant_per_second": {"r²SCAN+rVV10": [-32.2, -22.8, -16.4], "rev-vdW-DF2": [-18.4, -11.6, -7.0], "optB88-vdW": [-20.3, -13.1, -8.3], "spread": [13.8, 11.2, 9.4]}}}, "fastest_reaction_by_r²SCAN+rVV10_at_250_C": {"equation": "RuO₄ → RuO₃* + O*", "doubts": ["Some of these results are doubtful; see the notes after them."], "sort": "scission of its Ru–O bond", "lengths_at_its_top_Å": {"Ru–O, parting": 2.52}, "barrier_eV": {"r²SCAN+rVV10": 0.69, "rev-vdW-DF2": 0.63, "optB88-vdW": 0.63, "spread": "0.06 eV (9%)"}, "top_eV": {"r²SCAN+rVV10": -3.46, "rev-vdW-DF2": -2.35, "optB88-vdW": -2.51, "spread": "1.11 eV (32%)"}, "reaction_energy_eV": {"r²SCAN+rVV10": -3.76, "rev-vdW-DF2": -2.56, "optB88-vdW": -2.7, "spread": "1.20 eV (32%)"}, "vibrations": "from the clean face and estimated", "log10_prefactor_per_second_at_250_C": 13.2, "notes_on_the_results": {"doubts": ["By r²SCAN+rVV10 at 250 °C its product mostly falls back, so its rate rests on the assumed further step, and would be higher if that is quicker, as when its parts move apart on the metal or one of them desorbs.", "The search moved inhibitors by up to 2.6 Å across the face, and the energies include that. No barrier to those moves was calculated, so the layer may block more than this shows."]}}, "log10_rate_of_the_fastest_reaction_per_site_per_second": {"r²SCAN+rVV10": [-4.5, -3.5, -2.8], "rev-vdW-DF2": [-4.9, -3.8, -3.1], "optB88-vdW": [-5.1, -4.0, -3.2], "spread": [0.6, 0.5, 0.4]}, "notes_on_the_results": {"doubts": ["The search moved inhibitors by up to 2.9 Å across the face, and the energies include that. No barrier to those moves was calculated, so the layer may block more than this shows."]}}, "SiOCH": "The cell holds one molecule, so this is the clean surface."}, "comparison": {"about": "These are calculated steps on ideal slabs, and no forecast of whether or where a film grows, even where the methods agree. A rule that we built on such steps called 22 of 50 published cases of selective deposition rightly (44%), where always saying “no selectivity” gets 25. What follows comes from the same states as the rates above. The precursor's uptake is how often an empty site gains it for at least a second. Where the bound molecule stays that long, every collision is assumed to count, less any that a calculated saddle before that state turns back. Otherwise it's the collisions times the chance of its likeliest reaction that leaves its central atom there. It has a range where a product can fall back or carry that atom off, or where the whole molecule, if it ignored its neighbours, would fill most sites but leaves within a second, as the further step that uses that state up takes a second or no time. Where r²SCAN+rVV10 has a by-product leave within that second, its calculated exit is the further step, and gives no range. By our own criterion the inhibitor stays where a lone molecule takes the layer's form within 100 s at 100 Pa, and then can't return to the gas within a second. A form that loses an H to a metal, or an acidic one to a bare metallic nitride's N or a metal's adsorbed O (whose hop to the metal is assumed), stays instead unless it's over 0.2 eV uphill in free energy, with that H adsorbed or gone as H₂ at 0.1 Pa, and always where we lack the H's energy. The layer is then taken to be complete, unless heat removes one of its molecules, or takes one over the top of a scission on a metal (other than a β hydrogen's), within a second, which may only thin it, and the precursor then has no rate. Nor has it where a form that wouldn't last crosses such a top, or loses one of two fragments other than H, sooner than it returns to the gas. Otherwise, where no form stays the surface is taken to be clean, though a few molecules may still break there, and where only another form does, whose layer wasn't calculated, the precursor has no rate. A layer is full by our own cut-off on what a further molecule gains, and a missing molecule's site is as it was before the inhibitor came. Further bonds, cross-links and reactions of a molecule's leftover ligands are left out, and only a few sorts of loss were searched. A form that has given off a by-product is assumed not to return, though on a hydroxylated oxide it might, by taking a neighbouring OH's proton.", "the_inhibitor's_fate": {"Cu(111)": {"note": "These leave out its decomposition, which has no calculated rate.", "r²SCAN+rVV10": ["stays unless it decomposes", "stays unless it decomposes", "stays unless it decomposes"], "rev-vdW-DF2": ["stays but may not fill its layer", "stays but may not fill its layer", "stays but may not fill its layer"], "optB88-vdW": ["stays unless it decomposes", "stays but may not fill its layer", "stays but may not fill its layer"]}, "SiOCH": {"note": "These leave out its decomposition, which has no calculated rate.", "r²SCAN+rVV10": ["doesn't stay", "doesn't stay", "doesn't stay"], "rev-vdW-DF2": ["has no known fate (its layer's energies and a lone molecule's disagree)", "doesn't stay", "doesn't stay"], "optB88-vdW": ["stays", "doesn't stay", "doesn't stay"], "HSE06-D3(BJ)": ["doesn't stay", "doesn't stay", "doesn't stay"], "ωB97M-V": ["has no known fate (its layer's energies and a lone molecule's disagree)", "doesn't stay", "doesn't stay"]}}, "log10_of_the_precursor's_uptake_on_Cu(111)_over_that_on_SiOCH": {"without the inhibitor": {"r²SCAN+rVV10": [13.2, 11.5, 10.2], "rev-vdW-DF2": [13.8, 11.9, 10.6], "optB88-vdW": [12.0, 10.5, 9.5], "spread": [1.8, 1.4, 1.1]}}, "at_250_C": {"the inhibitor": "By r²SCAN+rVV10, on Cu(111) the inhibitor stays unless it decomposes, and on SiOCH it doesn't stay. On Cu(111) the layer's form lasts only if the H that it loses is carried off. On Cu(111) H₂ removes a better-held molecule of the layer in very roughly 10^2 s (C₅H₇N₂* + H₂ → IMe + H*, +0.5 eV), which may only thin it, as it's crowded. What that leaves can differ from the calculated gap. On Cu(111) no rate is given for the layer's loss by heat.", "without the inhibitor": "By r²SCAN+rVV10, on Cu(111) the precursor binds by 3.6 eV and stays, and is assumed to be taken up at every collision, which is an upper limit, as any barrier on its way in is left out. On SiOCH the precursor is taken up by reacting (C–H* + RuO₄ → C–(RuO₄·H)*), at about 10^-7 s⁻¹. On SiOCH a reaction whose path wasn't found could be faster. Its calculated uptake is at least tenfold faster on Cu(111) by all 3 methods."}}, "run_times": {"about": "Measured hours of all the calculations that this pair draws on, most of which other records share. A card is a GPU.", "programs": ["dft", "dft", "PET-MAD-S 1.6.0", "dft-python", "simple-dftd3 1.7"], "r²SCAN+rVV10": {"core_hours": 1195.94}, "rev-vdW-DF2": {"core_hours": 195.12}, "optB88-vdW": {"core_hours": 176.71}, "HSE06-D3(BJ)": {"core_hours": 19.4, "card_hours": 0.08}, "ωB97M-V": {"core_hours": 2.67, "card_hours": 0.17}, "searches, and other runs": {"core_hours": 387.39, "card_hours": 0.18}}}